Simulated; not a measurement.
{"formula": "CrCo3Ni12", "space_group": "P4/mmm", "property": "plasma frequency and Fermi velocity", "method": {"name": "r²SCAN", "program": "The DFT code and BoltzTraP2 26.3.1", "known_error": "In our tests on 28 metals, its plasma frequencies missed the measured ones by 13% in the median and were mostly too high, most of all in the magnets Fe and FeSn, at 1.7 and 2.6 times the measured."}, "notes": ["BoltzTraP2 interpolated the bands from 14079 irreducible k-points. The sums over the Fermi surface are at 300 K, without spin–orbit coupling. The plasma frequency is Drude's, unscreened. All electrons are taken to have one mean free path λ, which isn't calculated. Correlations that make electrons heavier are left out.", "These are the figures of the magnetic order that is given, and can change much with that order.", "The remaining notes are on the crystal's structure and ground state.", "r²SCAN puts the magnetic metals Cr, Fe and Co too low in energy beside many of their compounds, so one that has been made can seem unstable, most of all where that element is among its competing phases.", "r²SCAN can give a metal moments that are too large, or that the real one lacks, and can choose the wrong order."], "values": {"plasma_frequency_eV": 4.21, "rms_fermi_velocity_1e5_m_per_s": 2.66, "resistivity_times_mean_free_path_1e-16_ohm_m2": 9.55, "lowest_plasma_frequency_eV": 3.34, "highest_plasma_frequency_eV": 4.59, "resistivity_times_mean_free_path_along_best_axis_1e-16_ohm_m2": 7.78, "resistivity_times_mean_free_path_along_worst_axis_1e-16_ohm_m2": 17.5, "spin_polarisation_of_current_percent": 23}, "structure": {"cell": {"a": 3.491, "c": 14.123}, "sites": [["Cr", "1a", 0, 0, 0], ["Co", "1b", 0, 0, 0.5], ["Co", "2g", 0, 0, 0.2524], ["Ni", "1c", 0.5, 0.5, 0], ["Ni", "1d", 0.5, 0.5, 0.5], ["Ni", "2h", 0.5, 0.5, 0.2518], ["Ni", "4i", 0, 0.5, 0.1287], ["Ni", "4i", 0, 0.5, 0.3761]], "relaxed_in": "r²SCAN", "starting_structure": "a calculated one from the Alexandria database"}, "ground_state": {"method": "r²SCAN", "program": "dft", "energy_above_hull_meV_per_atom": 31, "magnetic_order": "ferromagnetic"}, "notes_on_the_results": {"notes": ["The plasma frequency is 4.59 eV in the ab plane and 3.34 along c, with a root mean square of 4.21.", "The resistivity times λ is 7.78 × 10⁻¹⁶ Ω m² in the ab plane and 17.5 along c, with a harmonic mean of 9.55.", "The mean plasma frequency is 3.30 eV for the majority spin and 2.62 eV for the minority spin, which add in squares. In these sums the two spins have 0.37 and 0.65 states per eV and atom, with root-mean-square velocities of 3.46 and 2.08 × 10⁵ m/s. With one relaxation time, the current's spin polarisation is 23%, in favour of the majority spin."]}, "run_times": {"this_property": ["r²SCAN single point with band energies, 109 runs (16 atoms, 1,200 k-points, spin-polarised): from 49 s (bands at 239 k-points) to 4.2 min (bands at 160 k-points) on 16 vCPUs, summing to 3.6 h.", "BoltzTraP2, band interpolation and Boltzmann transport, 5 runs (16 atoms, 37 bands): from 19 s (63 irreducible k-points) to 46 s (1,890 irreducible k-points) on 4 vCPUs (Intel Xeon), summing to 2.3 min.", "BoltzTraP2, band interpolation and Boltzmann transport, 2 runs (16 atoms, 37 bands): 3.2 min (5,103 irreducible k-points) and 24 min (14,079 irreducible k-points) on 32 vCPUs (AMD EPYC).", "Together these used 73 vCPU-hours."]}}